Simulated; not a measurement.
{"material": "amorphous Si₅₆C₄₄ at 2.342 g/cm³", "family": "covalent amorphous films", "design": {"base": "C", "second": "Si", "second_percent": 56, "third": null, "third_percent": 0, "fourth": null, "fourth_percent": 0, "packing": 92}, "nominal_atomic_percent": {"C": 44.0, "Si": 56.0}, "method": "One cell of this glass, which learned potentials quenched from the melt and DFT then relaxed. One cell's values scatter about the glass's. Springs hindered gas molecules from forming while it was hot, and where there is Si they also hinder any O from bonding to C or H. The density is an input. So fast a quench leaves far more dangling bonds than a real film has, and the composition may really crystallise or unmix. VASP then calculated the cells in r²SCAN+rVV10 at one k-point, without spin. A cell counts as relaxed if no force is over 0.15 eV/Å. A learned potential proposes how the ions follow a strain or a field, and directions in which it slides are pinned. That can leave one cell's modulus a fifth too high. The moduli are Voigt's averages, an upper bound. Neighbours are counted within 0.4 Å of the sum of their covalent radii but not across four-membered rings, and their means are over the atoms other than hydrogen. The mean bond length averages each kind of bond's median, and leaves out bonds to hydrogen. The formation energy is from the elements' crystals and molecules, whose runs had their own cutoff and k-meshes, with no correction. The electrons' responses are plain r²SCAN's. The spectrum is of independent electrons on a finer mesh, with the empty bands raised by HSE06's shift. The index is at 633 nm, from ε∞ in a finite field, with that spectrum's dispersion. A defect's absorption can pull a cell's index below √ε∞.", "check_against_measurements": {"summary": "Against measurements on deposited films, at their measured densities, this method's mean error, and its root-mean-square error in a change, were: Young's modulus 15% high and 31% (9 cases, and 4 with no value); index 31% high and 76% (10 cases, and 7 with no value); dielectric constant κ 4% low and 23% (13 cases, and 1 with no value). Over amorphous materials of all sorts, they were 1% high and 2% for 50 bond lengths, and 1% high and 13% for 53 coordination numbers. The index did no better than predicting no change. No formation energy or thermal conductivity was compared.", "properties": {"Young's modulus": {"bar": "missed, with an error in a change of 31%, against a bar of 22% and 143% for predicting no change", "least_change_taken_as_resolved": "37%"}, "dielectric constant κ": {"bar": "missed, with an error in a change of 23%, against a bar of 15% and 40% for predicting no change", "least_change_taken_as_resolved": "27%"}, "mean bond length": {"bar": "missed, with an error in a change of 2.7% among films, against a bar of 2% and 22% for predicting no change", "least_change_taken_as_resolved": "4%"}, "mean coordination number": {"bar": "missed, with an error in a change of 13% (15% among films), against a bar of 10% and 69% for predicting no change", "least_change_taken_as_resolved": "17%"}}, "failed": {"refractive index": "an error in a change of 76%, against a bar of 3.5% and 18% for predicting no change"}}, "atoms_in_the_cell": {"C": 44, "Si": 56}, "density_g_per_cm3": 2.342, "youngs_modulus_gpa": 164.612, "mean_coordination": 3.74, "mean_bond_length_angstrom": 1.991, "formation_energy_ev_per_atom": 0.355, "pressure_gpa": -10.84, "bulk_modulus_gpa": 73.115, "shear_modulus_gpa": 73.176, "hse06_gap_between_levels_at_gamma_ev": 0.477, "failures": ["It gave no response to a field. Its gap in r²SCAN is under 0.25 eV, which is too narrow for a finite field."], "structure_from_the_learned_potential": {"cubic_cell_side_angstrom": 11.421, "positions_angstrom": {"C": [[3.739, 1.264, 0.77], [4.909, 7.515, 9.024], [5.378, 7.675, 4.465], [6.72, 10.21, 4.872], [8.924, 5.772, 8.036], [2.326, 2.169, 3.712], [10.782, 1.543, 5.272], [9.058, 2.596, 7.035], [11.225, 7.674, 6.699], [0.295, 6.525, 0.812], [9.417, 10.562, 7.176], [10.838, 1.986, 2.542], [6.285, 5.922, 2.009], [4.234, 9.695, 6.763], [1.845, 0.433, 9.745], [10.456, 8.095, 9.642], [7.916, 8.411, 2.773], [2.026, 9.047, 8.4], [10.359, 10.151, 3.967], [6.391, 0.788, 11.238], [7.887, 7.144, 11.188], [3.193, 7.346, 1.807], [5.48, 10.513, 2.132], [9.933, 5.154, 10.845], [9.036, 2.501, 0.544], [1.848, 0.437, 6.606], [1.271, 6.062, 9.1], [3.07, 6.795, 6.634], [1.011, 2.625, 0.479], [4.682, 4.529, 4.493], [10.743, 4.85, 5.528], [8.519, 7.667, 5.818], [8.648, 3.534, 4.009], [9.744, 9.44, 0.749], [1.606, 4.702, 2.924], [7.794, 9.826, 9.704], [6.175, 2.504, 2.048], [3.893, 9.648, 11.131], [7.397, 3.988, 4.265], [5.999, 5.682, 6.823], [1.099, 9.528, 0.051], [1.728, 9.156, 5.232], [8.338, 0.233, 2.635], [5.577, 1.562, 3.016]], "Si": [[10.868, 10.764, 11.249], [6.619, 8.566, 8.635], [10.092, 5.522, 1.283], [11.149, 8.267, 0.064], [6.855, 0.169, 9.513], [2.254, 10.041, 10.032], [5.631, 10.429, 7.811], [3.636, 8.216, 7.792], [10.267, 0.993, 7.029], [8.089, 6.769, 1.767], [3.795, 10.339, 3.08], [6.061, 4.308, 3.009], [2.699, 5.62, 8.074], [4.889, 11.152, 0.477], [9.239, 6.597, 9.839], [0.524, 7.744, 8.484], [7.464, 11.002, 6.473], [5.125, 5.611, 8.542], [4.906, 9.47, 5.027], [7.521, 6.827, 7.23], [4.707, 7.955, 10.799], [1.061, 0.864, 8.134], [9.604, 9.888, 9.142], [6.185, 4.02, 5.759], [2.388, 10.118, 6.687], [6.207, 6.234, 0.124], [8.95, 3.903, 8.295], [2.187, 1.474, 11.18], [1.103, 2.9, 2.387], [7.671, 1.424, 1.224], [5.011, 7.302, 2.564], [8.731, 3.72, 10.573], [2.847, 3.944, 4.289], [9.185, 9.808, 2.51], [6.176, 4.257, 10.317], [9.996, 6.277, 6.424], [10.008, 0.697, 3.701], [7.262, 8.331, 4.523], [5.336, 2.329, 0.309], [6.621, 11.399, 3.373], [9.577, 3.377, 2.29], [9.921, 9.042, 6.027], [0.755, 10.269, 4.277], [1.226, 1.053, 4.967], [3.704, 1.227, 2.78], [2.723, 9.124, 1.205], [9.891, 3.225, 5.424], [4.686, 6.262, 5.531], [6.42, 9.004, 1.681], [1.804, 6.219, 1.891], [0.406, 5.384, 10.617], [0.919, 5.259, 4.719], [7.278, 1.897, 7.199], [10.805, 1.655, 0.69], [1.451, 7.398, 5.664], [7.992, 9.025, 11.361]]}}, "structure_relaxed_by_dft": {"cubic_cell_side_angstrom": 11.421, "positions_angstrom": {"C": [[3.764, 1.279, 0.803], [4.905, 7.496, 9.076], [5.366, 7.671, 4.436], [6.717, 10.2, 4.861], [8.921, 5.782, 8.034], [2.312, 2.154, 3.737], [10.763, 1.55, 5.268], [9.066, 2.621, 7.034], [11.211, 7.707, 6.669], [0.296, 6.523, 0.798], [9.403, 10.581, 7.166], [10.836, 1.967, 2.547], [6.319, 5.902, 1.999], [4.244, 9.682, 6.761], [1.887, 0.45, 9.761], [10.453, 8.095, 9.637], [7.909, 8.403, 2.747], [2.018, 9.059, 8.389], [10.315, 10.118, 4.003], [6.402, 0.765, 11.258], [7.888, 7.134, 11.168], [3.246, 7.329, 1.681], [5.475, 10.47, 2.146], [9.925, 5.139, 10.828], [9.028, 2.515, 0.54], [1.831, 0.453, 6.616], [1.248, 6.067, 9.071], [3.069, 6.789, 6.629], [1.016, 2.603, 0.506], [4.685, 4.528, 4.515], [10.765, 4.866, 5.543], [8.502, 7.682, 5.808], [8.671, 3.549, 4.0], [9.742, 9.436, 0.753], [1.646, 4.713, 2.909], [7.783, 9.819, 9.693], [6.184, 2.573, 2.07], [3.891, 9.665, 11.142], [7.416, 3.969, 4.294], [6.007, 5.676, 6.823], [1.092, 9.546, 0.057], [1.737, 9.162, 5.218], [8.328, 0.241, 2.639], [5.575, 1.626, 3.16]], "Si": [[10.874, 10.764, 11.258], [6.636, 8.538, 8.67], [10.113, 5.502, 1.275], [11.134, 8.274, 0.06], [6.813, 0.151, 9.524], [2.271, 10.052, 10.03], [5.638, 10.378, 7.806], [3.636, 8.205, 7.807], [10.275, 0.993, 7.021], [8.103, 6.762, 1.774], [3.787, 10.345, 3.085], [6.101, 4.252, 2.984], [2.713, 5.638, 8.09], [4.906, 11.152, 0.511], [9.222, 6.609, 9.823], [0.51, 7.774, 8.45], [7.454, 10.984, 6.464], [5.142, 5.596, 8.558], [4.901, 9.464, 5.004], [7.522, 6.827, 7.221], [4.659, 7.915, 10.886], [1.069, 0.873, 8.168], [9.594, 9.885, 9.127], [6.185, 3.99, 5.76], [2.406, 10.131, 6.684], [6.229, 6.208, 0.126], [8.966, 3.92, 8.293], [2.228, 1.501, 11.195], [1.117, 2.887, 2.395], [7.645, 1.442, 1.241], [5.04, 7.27, 2.53], [8.691, 3.712, 10.562], [2.858, 3.935, 4.277], [9.155, 9.82, 2.512], [6.166, 4.215, 10.341], [9.992, 6.3, 6.387], [9.974, 0.708, 3.706], [7.253, 8.338, 4.495], [5.349, 2.312, 0.348], [6.558, 0.016, 3.361], [9.573, 3.358, 2.286], [9.899, 9.082, 5.99], [0.707, 10.266, 4.321], [1.213, 1.053, 4.958], [3.765, 1.256, 2.85], [2.724, 9.16, 1.211], [9.906, 3.244, 5.414], [4.69, 6.257, 5.524], [6.395, 8.981, 1.672], [1.842, 6.195, 1.84], [0.343, 5.472, 10.572], [0.956, 5.242, 4.748], [7.273, 1.903, 7.116], [10.802, 1.666, 0.681], [1.454, 7.408, 5.672], [7.987, 9.018, 11.361]]}}, "run_times": ["melt and quenches on learned NEPs in LAMMPS, and an anneal on PET-MAD-S 1.6, 6 runs (100 atoms): 4,724 to 5,529 s each on 4 vCPUs (AMD EPYC).", "r²SCAN+rVV10 relaxation in VASP, 5 runs (100 atoms): 303 to 980 s each on 16 vCPUs (AMD EPYC, Intel Xeon).", "r²SCAN response to a field in VASP, 2 runs (100 atoms): 2,046 to 2,385 s each on 16 vCPUs (AMD EPYC).", "r²SCAN response to a field in VASP (again, by damped steps, as the Born charges had missed their sum rule), 2 runs (100 atoms): 5,191 to 6,049 s each on 16 vCPUs (AMD EPYC).", "r²SCAN+rVV10 force constants in VASP, 2 runs (100 atoms): 464 to 924 s each on 16 vCPUs (AMD EPYC, Intel Xeon).", "r²SCAN+rVV10 elastic constants in VASP, 5 runs (100 atoms): 682 to 1,230 s each on 16 vCPUs (AMD EPYC, Intel Xeon).", "HSE06 levels in VASP, 3 runs (100 atoms): 83 to 134 s each on 16 vCPUs (AMD EPYC, Intel Xeon).", "r²SCAN optical spectrum in VASP, 3 runs (100 atoms): 452 to 643 s each on 16 vCPUs (AMD EPYC).", "r²SCAN response to a field in VASP, with no result: 63 s on 16 vCPUs (AMD EPYC)."]}